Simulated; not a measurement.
{"title": "Diffusion of B through HfN, as an interstitial", "series": ["B in conducting nitrides, between the sites", "Light impurities in HfN, between the sites"], "method": "Plane-wave PAW DFT in VASP 6.6.1, in a neutral periodic cell of the ideal crystal, of fixed size, with no spin–orbit coupling. The supercells have no spin, though PBEsol tested the guest's main structures for a moment. The learned potentials PET-OMat-S 1.0 and PET-MAD-S 1.6 proposed structures and shaped the optimiser's steps, and give none of the values. r²SCAN relaxed them with quicker settings: a coarse 2×2×2 k-mesh, a smearing of 0.2 eV, a cutoff of 400 eV, and softer PAW datasets, some with fewer semicore shells. Those also gave the guest's force constants, by central differences with the host held still. Its final energies are single points at 500 eV, with the recommended or harder datasets, on a 6×6×6 mesh in the coarse mesh's density (Harris's energy), extrapolated from a smearing of 0.1 eV to none. For those each structure was given any symmetry that it had within 0.1 Å, and stretched to those datasets' lattice, which was relaxed at 800 eV. r²SCAN+rVV10, PBEsol and RPBE gave single points at those structures on the coarse mesh, stretched to each one's own lattice (for r²SCAN+rVV10 only to first order, by the pressure), and take r²SCAN's correction for the mesh and its force constants. Each relaxed its own gases and elements.", "search": "Between them the potentials found 26 forms and tried 191 paths. r²SCAN's runs on those that could matter numbered 43 for single points, 3 for relaxations and 6 for searches for saddles. Each new saddle that converged was followed down to its ends. Twenty random cases were searched again, harder and from another seed but with the same potentials. They gave no path that was over 0.02 eV (1%) lower. The guest may push out a host atom that stays near, but the crystal has no other defect. In a real film, grain boundaries are often much faster than the lattice.", "definitions": "A migration barrier is the highest saddle of the lowest path found on which the guest can travel without end in those directions, over its lowest form. Directions are on the conventional cell's three axes. The diffusivity is a lone interstitial's, from harmonic transition-state theory for each hop found, summed over the crystal's network of them. It counts only the guest's own vibrations, and leaves out the host's, tunnelling, recrossing, expansion, melting and changes of phase. The theory fails where a barrier is under a few kT, and an error of 0.1 eV is 0.75 decades at 400 °C. The activation energy and D₀ are those of the tangent to ln D against 1/kT. The permeability is the interstitials' steady flux times a film's thickness, with 1 bar of each named gas on one side and no guest on the other. It assumes a dilute solution, surfaces in equilibrium with the gases, and that no compound of the guest forms, so under a reactive gas it's only a coefficient, to be scaled down to the guest's real activity. A relaxation volume is the defect's swelling of the crystal at a fixed shape: the rise in the cell's pressure times its volume, over the bulk modulus for an even scaling of the perfect crystal. A free crystal's can differ much where the crystal is anisotropic or its atoms shift under pressure, and a small one even in sign. The strain energy is roughly what the even swelling would release, and hasn't been taken off.", "known_errors": "The main method was set against measurements of B, C, N or O in compounds: 1 of its activation energies was off by 8% (0.17 eV too high). That had too few cases for a verdict. Any other quantity here is unchecked. In tests, a still finer mesh moved barriers by up to 0.04 eV (3%) in eight cases, harder datasets at 600 eV by up to 0.01 eV (1%) in six, and a self-consistent density by as much in five. The fine mesh's own correction can be 0.2 eV (about 10%), so the path that the coarse one chose may not be quite the lowest. The cell's size wasn't tested. Relaxation volumes come from the coarse mesh, and were up to 12% off for five interstitials, and probably about 20% for copper's vacancy, though one doubtful test gave 50%. A hop that seemed to lie well under the highest had only one single point, which can miss its top.", "doubts": ["Some of these results are doubtful; see the notes after them."], "host": {"name": "HfN", "structure": "rock salt", "space_group": "Fm-3m (225)", "r²SCAN lattice constants, Å": [4.522, 4.522, 4.522], "r²SCAN bulk modulus, under a uniform stretch with no relaxation, GPa": 291, "supercell": "128 sites, about 13 Å or more from their images", "formation energy, eV per atom": {"r²SCAN": -1.92, "r²SCAN+rVV10": -2.01, "PBEsol": -1.9, "RPBE": -1.49}, "r²SCAN mean Bader charges, e": {"Hf": 1.97, "N": -1.97}}, "traps": "In r²SCAN, the Hf vacancy binds this guest by 0.17 eV. In r²SCAN, the N vacancy binds this guest by 5.03 eV. With vacancies in equilibrium, r²SCAN has at most about 10^-11 of the guests as interstitials at 400 °C. So a measured diffusivity would be that much lower, unless the guest moves faster with vacancies, which wasn't calculated. Such traps lower the effective diffusivity, but not the steady permeation by interstitials.", "values": {"migration barrier in all three dimensions, eV": {"static": {"r²SCAN": 3.49, "r²SCAN+rVV10": 3.46, "PBEsol": 2.99, "RPBE": 3.22}, "with zero-point energies": {"r²SCAN": 3.46, "r²SCAN+rVV10": 3.43, "PBEsol": 2.95, "RPBE": 3.19}}, "agreement": "r²SCAN, r²SCAN+rVV10, PBEsol and RPBE put the lowest static barrier from 2.99 to 3.49 eV, a spread of 14% of r²SCAN's value.", "diffusivity": {"log₁₀ D, with D in m²/s": {"100 °C": {"r²SCAN": -53.3, "r²SCAN+rVV10": -52.9, "PBEsol": -46.9, "RPBE": -49.6}, "400 °C": {"r²SCAN": -32.4, "r²SCAN+rVV10": -32.2, "PBEsol": -29.0, "RPBE": -30.4}, "800 °C": {"r²SCAN": -22.8, "r²SCAN+rVV10": -22.7, "PBEsol": -20.7, "RPBE": -21.5}}, "activation energy at 400 °C, eV": {"r²SCAN": 3.46, "r²SCAN+rVV10": 3.42, "PBEsol": 2.97, "RPBE": 3.19}, "log₁₀ D₀ at 400 °C, with D₀ in m²/s": {"r²SCAN": -6.5, "r²SCAN+rVV10": -6.6, "PBEsol": -6.8, "RPBE": -6.5}}, "log₁₀ of the permeability, in atoms m⁻¹ s⁻¹": {"under B₂H₆ and H₂": {"100 °C": {"r²SCAN": -64.4, "r²SCAN+rVV10": -64.0, "PBEsol": -62.3, "RPBE": -58.5}, "400 °C": {"r²SCAN": -23.2, "r²SCAN+rVV10": -23.0, "PBEsol": -22.2, "RPBE": -19.9}, "800 °C": {"r²SCAN": -4.0, "r²SCAN+rVV10": -3.9, "PBEsol": -3.5, "RPBE": -2.0}}}}, "the lowest form, in r²SCAN": {"form": "The guest is on a site of N, 0.06 Å from its centre. An atom of N (1.5 Å from the guest) lies off the sites, or shares one.", "guest's nearest atoms' distances, Å": {"N": [1.49]}, "guest's Bader charge, e": -0.9, "guest's Bader volume, Å³": 10.5, "quanta of the guest's vibrations, meV": [78, 78, 110], "relaxation volume, Å³": 13.7, "strain energy of the fixed cell, eV": 0.12, "atoms around the guest (x y z from it, Å)": "N 0.86 -0.86 -0.86; Hf -2.30 0.04 0.04; Hf -0.04 0.04 2.30; Hf -0.04 2.30 0.04; Hf -0.11 -2.34 0.11; Hf -0.11 0.11 -2.34; Hf 2.34 0.11 0.11; N 2.26 0.03 2.32; N -2.32 0.03 -2.26; N 2.26 2.32 0.03; N -0.03 2.32 -2.26; N -2.32 -2.26 0.03; N -0.03 -2.26 2.32; N -0.02 2.30 2.30; N -2.30 2.30 0.02; N -2.30 0.02 2.30; N -0.17 -2.37 -2.37; N 2.37 -2.37 0.17; N 2.37 0.17 -2.37"}, "the highest saddle for travel in all three dimensions, in r²SCAN": {"on a hop in which": "the guest moves 0.53 Å", "form": "The guest lies 1.53 Å from the nearest site, which is one of N.", "guest's nearest atoms' distances, Å": {"N": [1.46]}, "guest's Bader charge, e": 0.17, "guest's Bader volume, Å³": 5.9, "quanta of the guest's vibrations across the path, meV": [102, 106], "relaxation volume, Å³": 11.1, "strain energy of the fixed cell, eV": 0.08, "atoms around the guest (x y z from it, Å)": "N -0.90 -0.71 -0.90; N 1.28 -0.77 1.28; Hf 1.53 -0.73 -1.17; Hf -1.17 -0.73 1.53; Hf -0.99 1.69 -0.99; Hf 1.16 1.51 1.16; N -1.11 1.72 1.42; N 1.42 1.72 -1.11; Hf -0.99 -2.95 -0.99; N 1.30 -2.93 -0.99; N -0.99 -2.93 1.30; Hf -0.98 -0.66 -3.24; Hf -3.24 -0.66 -0.98; Hf 1.29 -2.93 1.29"}, "path": {"about": "These hops can be repeated without end, with any steps between forms that differ by under 0.35 Å, which are taken to have no barrier and aren't listed. Energies here are r²SCAN's with the quicker settings, which can be 0.1 eV or more off, over form A, which is the lowest. A form with no energy wasn't fully relaxed in DFT, and its shape may be a learned potential's.", "forms": {"A": {"energy, eV": 0.0, "form": "The guest is on a site of N, 0.06 Å from its centre. An atom of N (1.5 Å from the guest) lies off the sites, or shares one.", "guest's nearest atoms' distances, Å": {"N": [1.49]}}, "B": {"energy, eV": 1.65, "form": "The guest is on a site of N, 0.6 Å from its centre. Site with no atom of its own within 0.7 Å: N (0.6 Å from the guest). An atom of N (1.3 Å from the guest) lies off the sites, or shares one.", "guest's nearest atoms' distances, Å": {"N": [1.32]}}, "C": {"energy, eV": 3.37, "form": "The guest lies 1.36 Å from the nearest site, which is one of N.", "guest's nearest atoms' distances, Å": {"N": [1.44]}}, "D": {"energy, eV": null, "form": "The guest lies 1.69 Å from the nearest site, which is one of Hf.", "guest's nearest atoms' distances, Å": {"N": [1.53, 1.53]}}}, "hops": [{"from": "A", "to": "B", "top, eV": null, "note": "No saddle was shown to join these forms. The path is a learned potential's or a straight one, which DFT checked only by single points."}, {"from": "B", "to": "C", "in which": "the guest moves 1.13 Å", "top, eV": 3.44}, {"from": "C", "to": "D", "in which": "the guest moves 0.53 Å", "top, eV": 3.6}, {"from": "D", "to": "C", "in which": "the guest moves 0.53 Å", "top, eV": 3.6}, {"from": "C", "to": "B", "in which": "the guest moves 1.13 Å", "top, eV": 3.44}, {"from": "B", "to": "A", "top, eV": null, "note": "No saddle was shown to join these forms. The path is a learned potential's or a straight one, which DFT checked only by single points."}]}, "notes_on_the_results": {"doubts": ["So high a barrier has many rival paths, and may be too high."]}, "run_times": ["a perfect crystal, relaxed in r²SCAN in VASP, 4 runs (2 to 12 atoms): 105 to 417 s each on 32 vCPUs (AMD EPYC, Intel Xeon).", "a perfect crystal, relaxed in PBEsol in VASP, 3 runs (2 to 12 atoms): 87 to 209 s each on 32 vCPUs (AMD EPYC, Intel Xeon).", "a perfect crystal, relaxed in RPBE in VASP, 3 runs (2 to 12 atoms): 69 to 324 s each on 32 vCPUs (AMD EPYC).", "a perfect crystal, relaxed in r²SCAN+rVV10 in VASP, 3 runs (2 to 12 atoms): 176 to 400 s each on 32 vCPUs (AMD EPYC, Intel Xeon).", "a reference gas, relaxed in r²SCAN in VASP, with its vibrations, 3 runs (2 to 8 atoms): 197 to 926 s each on 16 vCPUs (AMD EPYC).", "a reference gas, relaxed in PBEsol in VASP, with its vibrations, 3 runs (2 to 8 atoms): 131 to 347 s each on 16 vCPUs (AMD EPYC).", "a reference gas, relaxed in RPBE in VASP, with its vibrations, 3 runs (2 to 8 atoms): 90 to 338 s each on 16 vCPUs (AMD EPYC).", "a reference gas, relaxed in r²SCAN+rVV10 in VASP, with its vibrations, 3 runs (2 to 8 atoms): 550 to 2,376 s each on 16 vCPUs (AMD EPYC).", "single points in r²SCAN and r²SCAN+rVV10 in VASP, with Bader charges by critic2, and r²SCAN's levels on the fine mesh, 5 runs (128 to 129 atoms): 4,753 to 10,649 s each on 32 vCPUs (AMD EPYC, Intel Xeon).", "a PBEsol single point in VASP, on the coarse mesh, 5 runs (128 to 129 atoms): 1,100 to 2,064 s each on 16 vCPUs (AMD EPYC, Intel Xeon).", "a RPBE single point in VASP, on the coarse mesh, 5 runs (128 to 129 atoms): 1,339 to 2,199 s each on 16 vCPUs (AMD EPYC, Intel Xeon).", "a search for forms and paths with the learned potential PET-OMat-S 1.0, which only proposes structures (129 atoms): 2,129 s on 8 vCPUs (AMD EPYC).", "a search for forms and paths with the learned potential PET-MAD-S 1.6, which only proposes structures (129 atoms): 3,667 s on 8 vCPUs (AMD EPYC).", "the choice of the next runs, with any further paths from the learned potential PET-OMat-S 1.0, 15 runs: 3 to 240 s each on 4 vCPUs (AMD EPYC, Intel Xeon).", "a r²SCAN single point in VASP, to screen a proposed structure, 43 runs (129 atoms): 628 to 3,118 s each on 16 vCPUs (AMD EPYC, Intel Xeon).", "a r²SCAN relaxation in VASP, with the guest's force constants, 3 runs (129 atoms): 2,373 to 3,170 s each on 32 vCPUs (AMD EPYC).", "a r²SCAN search for a saddle in VASP, with the guest's force constants and a descent to its ends, 4 runs (129 atoms): 5,375 to 9,402 s each on 32 vCPUs (AMD EPYC, Intel Xeon).", "a r²SCAN search for a saddle in VASP, from an elastic band, with the guest's force constants and a descent to its ends, 2 runs (129 atoms): 28,449 to 53,194 s each on 32 vCPUs (AMD EPYC).", "PBEsol single points in VASP, with and without spin, 2 runs (129 atoms): 2,354 to 3,000 s each on 16 vCPUs (AMD EPYC, Intel Xeon)."]}